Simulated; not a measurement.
{"formula": "LiSr2Ge3", "space_group": "Fmmm", "property": "Seebeck coefficient against doping and temperature", "of": {"carriers": "holes"}, "method": {"name": "Boltzmann equation at a constant relaxation time, on HSE06's bands with spin–orbit coupling, as our own script fitted them to its levels and r²SCAN's", "program": "The DFT code and BoltzTraP2 26.3.1", "known_error": "In our tests on five undoped semimetals at 300 K, it had the wrong sign in two, and missed the measured coefficients by 8 to 79 μV/K, while it gave another, Fe₂VAl, a false gap of about 1 eV. In later tests with the DFT code on ScAs and WSi₂, whose bands overlap by over 1 eV, it had the right signs, and missed their small coefficients by up to 7 μV/K. Our only test on a doped crystal whose bands overlap by over 0.1 eV in r²SCAN was Cu₃SbSe₄, which is really a semiconductor, and there it missed measured coefficients by up to 370 μV/K."}, "notes": ["BoltzTraP2 interpolated the bands from 708 k-points that symmetry leaves distinct, and misses further points near the edges by about 2 meV.", "Each mass is that of one parabolic band with as many holes and the same conductivity or Seebeck coefficient. Those are of the holes alone, and count the undoped crystal's own among them.", "The values without an axis are for grains of all orientations side by side.", "While one sign of carrier conducts, the coefficient depends on how the relaxation time changes with energy, and not on its length. The second set of values has scattering in proportion to the density of states, which in doped crystals missed measurements by more, nearly always falling short, and sometimes had the wrong sign. Among undoped semimetals it had the measured sign in CoSi, NbP, NbAs, TaAs and ScAs, but on r²SCAN's bands not in Fe₂VAl.", "Doping only moves the Fermi level in the static crystal's bands, which is crude at 10²¹ per cm³. Phonon drag and polarons are left out, and whether the crystal can be so doped or so heated isn't calculated."], "caution": "Some of these results are doubtful; see the notes after them.", "values": {"net_doping_per_cm3": [1e+18, 1e+19, 1e+20, 1e+21], "seebeck_coefficient_microvolt_per_K": {"300 K": [-4, -4, -3, 4], "600 K": [-13, -13, -11, 7], "900 K": [-22, -22, -19, 6]}, "seebeck_coefficient_with_scattering_by_density_of_states_microvolt_per_K": {"300 K": [2, 2, 3, 32], "600 K": [14, 15, 17, 30], "900 K": [24, 24, 26, 23]}, "seebeck_coefficient_by_axis_microvolt_per_K": {"a": {"300 K": [5, 5, 6, 3], "600 K": [-3, -3, 0, 4], "900 K": [-13, -13, -10, 2]}, "b": {"300 K": [12, 12, 12, 17], "600 K": [25, 25, 26, 29], "900 K": [35, 35, 37, 39]}, "c": {"300 K": [-35, -35, -38, -127], "600 K": [-72, -73, -77, -152], "900 K": [-102, -103, -107, -135]}}, "conductivity_over_relaxation_time_1e18_per_ohm_m_s": {"300 K": [47, 47, 46, 45], "600 K": [48, 48, 47, 46], "900 K": [50, 50, 49, 48]}, "conductivity_over_relaxation_time_by_axis_1e18_per_ohm_m_s": {"a": {"300 K": [68, 69, 69, 77], "600 K": [71, 71, 72, 77], "900 K": [75, 75, 75, 77]}, "b": {"300 K": [36, 36, 37, 54], "600 K": [37, 37, 38, 55], "900 K": [39, 39, 40, 56]}, "c": {"300 K": [36, 36, 33, 4.4], "600 K": [36, 35, 33, 6.9], "900 K": [36, 36, 33, 10]}}, "undoped_seebeck_coefficient_microvolt_per_K": {"300 K": -4, "600 K": -13, "900 K": -22}, "undoped_seebeck_coefficient_with_scattering_by_density_of_states_microvolt_per_K": {"300 K": 2, "600 K": 14, "900 K": 24}, "undoped_seebeck_coefficient_by_axis_microvolt_per_K": {"a": {"300 K": 5, "600 K": -3, "900 K": -14}, "b": {"300 K": 12, "600 K": 25, "900 K": 35}, "c": {"300 K": -34, "600 K": -72, "900 K": -102}}, "undoped_conductivity_over_relaxation_time_1e18_per_ohm_m_s": {"300 K": 47, "600 K": 48, "900 K": 50}, "undoped_conductivity_over_relaxation_time_by_axis_1e18_per_ohm_m_s": {"a": {"300 K": 68, "600 K": 71, "900 K": 75}, "b": {"300 K": 36, "600 K": 37, "900 K": 39}, "c": {"300 K": 36, "600 K": 36, "900 K": 36}}, "undoped_carriers_of_each_sign_per_cm3": {"300 K": 4.8e+20, "600 K": 5.1e+20, "900 K": 5.6e+20}, "fermi_level_below_the_valence_band_top_eV": {"300 K": [0.4, 0.4, 0.42, 0.6], "600 K": [0.4, 0.41, 0.42, 0.61], "900 K": [0.41, 0.41, 0.43, 0.61]}, "conductivity_mass_in_electron_masses": {"300 K": [0.54, 0.54, 0.55, 0.67], "600 K": [0.55, 0.55, 0.56, 0.69], "900 K": [0.58, 0.58, 0.59, 0.73]}, "seebeck_mass_in_electron_masses": {"300 K": [0.57, 0.57, 0.57, 0.41], "600 K": [0.54, 0.54, 0.54, 0.4], "900 K": [0.51, 0.51, 0.51, 0.41]}, "highest_power_factor_over_relaxation_time_1e10_W_per_m_K2_s": {"300 K": 0.088, "600 K": 0.2, "900 K": 0.2}, "doping_at_that_power_factor_per_cm3": {"300 K": 1e+21, "600 K": 1e+21, "900 K": 1e+21}, "seebeck_coefficient_at_that_power_factor_microvolt_per_K": {"300 K": 4, "600 K": 7, "900 K": 6}, "overlap_of_these_bands_eV": 0.61}, "structure": {"cell": {"a": 8.697, "b": 9.205, "c": 14.97}, "sites": [["Li", "8i", 0, 0, 0.1659], ["Sr", "8f", 0.25, 0.25, 0.25], ["Sr", "8h", 0, 0.2588, 0], ["Ge", "8i", 0, 0, 0.3341], ["Ge", "16n", 0.2497, 0, 0.0827]], "relaxed_in": "r²SCAN", "starting_structure": "a calculated one from the Materials Project"}, "ground_state": {"method": "r²SCAN", "program": "dft", "energy_above_hull_meV_per_atom": 0, "magnetic_order": "none"}, "notes_on_the_results": {"notes": ["The bands are r²SCAN's, corrected by a fit to HSE06's own levels at 37 k-points. Near the edges the fit misses a point that is left out of it by about 6 meV, on average.", "The bands have an overlap of 0.61 eV, against an overlap of 0.46 eV in r²SCAN with spin–orbit coupling. A narrow gap or an overlap can change much with the method, and these results with it. HSE06 was made self-consistent on a thin k-mesh, which can widen a narrow gap by about 0.05 eV.", "Within 0.3 eV of their top, the valence bands have maxima at a point near k = (0, 0.87, 1) (2 valleys). Here k is in the reciprocal axes of the conventional cell. Valleys with a barrier of under 15 meV between them count as one.", "If the real crystal has a gap, even HSE06 may leave it too narrow or closed, since the structure was relaxed without one, which can move the bonds that set it.", "The undoped crystal's own electrons and holes change the coefficient by 10 μV/K or more up to 10²⁰ per cm³ at 300 K, up to 10²¹ at 600 K and up to 10²¹ at 900 K, and the second set's often at heavier doping and lower temperature too. Those values, of which some even have their sign reversed, hang on the overlap, and on giving electrons and holes the same relaxation time.", "The undoped values hang on the overlap, and the coefficient above all on the assumption that electrons and holes have the same relaxation time. At 300, 600 and 900 K the two sets disagree even in its sign, so the bands alone don't settle it.", "The highest power factor is sought among the dopings of 10¹⁷ to 10²¹ per cm³ that give the coefficient the carriers' own sign, and leave the Fermi level within 0.5 eV of the overlap. At 300, 600 and 900 K it is still rising at one of those limits. At 300, 600 and 900 K its coefficient is under 100 μV/K in size, so the carriers' own conduction of heat would leave a poor thermoelectric."]}, "run_times": {"this_property": ["r²SCAN+SOC single point with band energies, 13 runs (12 atoms, 192 k-points): from 17 s (bands at 7 k-points) to 3.1 min (bands at 86 k-points) on 16 vCPUs, summing to 11 min.", "Gaussian-process model of a hybrid's correction to the bands, 3 runs: 1 to 2 s each on 4 vCPUs (AMD EPYC), summing to 5 s.", "HSE06+SOC single point with band energies, 2 runs (12 atoms, 16 k-points, light settings): 87 s (bands at 12 k-points) and 2.1 min (bands at 18 k-points) on 16 vCPUs (AMD EPYC).", "BoltzTraP2, band interpolation and Boltzmann transport (12 atoms, 8 bands, 708 irreducible k-points): 13 s on 4 vCPUs (AMD EPYC).", "BoltzTraP2, band interpolation and search for valleys (12 atoms, 8 bands, 708 irreducible k-points): 11 s on 4 vCPUs (AMD EPYC).", "Together these used 3.8 vCPU-hours."]}}